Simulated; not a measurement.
{"formula": "ScAg", "space_group": "Pm-3m", "property": "plasma frequency and Fermi velocity", "method": {"name": "r²SCAN", "program": "The DFT code and BoltzTraP2 26.3.1", "known_error": "In our tests on 28 metals, its plasma frequencies missed the measured ones by 13% in the median and were mostly too high, most of all in the magnets Fe and FeSn, at 1.7 and 2.6 times the measured."}, "notes": ["BoltzTraP2 interpolated the bands from 182 irreducible k-points. The sums over the Fermi surface are at 300 K, without spin–orbit coupling. The plasma frequency is Drude's, unscreened. All electrons are taken to have one mean free path λ, which isn't calculated. Correlations that make electrons heavier are left out."], "structure": {"cell": {"a": 3.415}, "sites": [["Sc", "1a", 0, 0, 0], ["Ag", "1b", 0.5, 0.5, 0.5]], "relaxed_in": "r²SCAN", "starting_structure": "a calculated one from the Open Quantum Materials Database"}, "values": {"plasma_frequency_eV": 5.35, "rms_fermi_velocity_1e5_m_per_s": 5.65, "resistivity_times_mean_free_path_1e-16_ohm_m2": 9.99}, "ground_state": {"method": "r²SCAN", "program": "dft", "energy_above_hull_meV_per_atom": 0, "magnetic_order": "none"}, "notes_on_the_results": {"notes": ["On their own k-mesh, these sums have 0.68 states per eV and atom at the Fermi level.", "The remaining notes are on the crystal's structure and ground state.", "The crystal's relaxation began in space group Pmma with 4 atoms in the primitive cell, and ended within 0.03 Å of the higher symmetry of space group Pm-3m."]}, "run_times": {"this_property": ["r²SCAN single point with band energies, 3 runs (2 atoms, 1,024 k-points): from 4 s (bands at 85 k-points) to 8 s (bands at 320 k-points) on 4 vCPUs (AMD EPYC), summing to 18 s.", "BoltzTraP2, band interpolation and Boltzmann transport, 2 runs (2 atoms, 2 bands): 8 s (85 irreducible k-points) and 8 s (182 irreducible k-points) on 4 vCPUs (AMD EPYC).", "Together these used 2.3 vCPU-minutes."]}}